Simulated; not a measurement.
{"formula": "Cs2AgMgF6", "space_group": "P4/mmm", "property": "effective masses", "method": {"name": "r²SCAN without spin–orbit coupling or phonons, as the bare bands' conductivity masses, averaged over each edge's carriers at 300 K", "program": "The DFT code and BoltzTraP2 26.3.1", "known_error": "We have no test on magnets, whose masses depend strongly on the functional."}, "notes": ["A carrier's mass is the harmonic mean over directions.", "The distance to the next band is the least at one k-point, among the states within 0.1 eV of the edge.", "The moments are held in their order, which a real crystal may have lost at 300 K. Another order, even of nearly the same energy, can halve or double a heavy mass.", "Values are capped at 50 mₑ. A heavier mass is only rough, and the interpolation's noise can make it far too light.", "The remaining notes are on the crystal's structure and ground state.", "r²SCAN can choose the wrong magnetic order, or give one to a crystal that really has none."], "caution": "Some of these results are doubtful; see the notes after them.", "values": {"electron_mass_mₑ": 0.68, "electron_masses_by_direction_mₑ": {"in the ab plane": 0.45, "along c": "over 50"}, "electron_density_of_states_mass_mₑ": 4.8, "effective_density_of_conduction_states_at_300_K_per_cm3": 2.6e+20, "distance_to_the_next_conduction_band_of_its_spin_eV": "over 5", "hole_mass_mₑ": 2.7, "hole_masses_by_direction_mₑ": {"in the ab plane": 1.8, "along c": 33}, "hole_density_of_states_mass_mₑ": 3.7, "effective_density_of_valence_states_at_300_K_per_cm3": 1.8e+20, "distance_to_the_next_valence_band_of_its_spin_eV": 0.64}, "structure": {"cell": {"a": 4.227, "c": 9.037}, "sites": [["Cs", "2g", 0, 0, 0.2607], ["Ag", "1c", 0.5, 0.5, 0], ["Mg", "1d", 0.5, 0.5, 0.5], ["F", "2e", 0, 0.5, 0.5], ["F", "2f", 0, 0.5, 0], ["F", "2h", 0.5, 0.5, 0.2795]], "relaxed_in": "r²SCAN", "starting_structure": "a calculated one, made by putting other elements into a structure from the Materials Project or the Crystallography Open Database and relaxing it with the learned potential PET-OMat"}, "ground_state": {"method": "r²SCAN", "program": "dft", "energy_above_hull_meV_per_atom": 33, "magnetic_order": "antiferromagnetic"}, "notes_on_the_results": {"notes": ["Electrons: 0.45 mₑ in the ab plane and 580 along c, with a harmonic mean of 0.68. Their density-of-states mass, with all bands and valleys, is 4.77 mₑ. At the edge's own wavevector, the next band of its spin lies 6.43 eV higher. Among the states within 0.1 eV of the edge, that vertical distance falls to about 6.09 eV.", "HSE06 puts a band edge in another valley, so the masses may differ from these.", "The gap of these bands, 0.28 eV, is well under HSE06's, 1.90, so their edges may be other states than the real ones, or have other shapes.", "The magnetic cell is twice as large as the crystal's primitive cell. That folds the bands, so the next band can be the same one, brought from another wavevector.", "The remaining notes are on the crystal's structure and ground state.", "Without a U, the gap in r²SCAN of a compound with moments on an open d shell can be several times too narrow."]}, "run_times": {"this_property": ["r²SCAN single point with band energies, 7 runs (20 atoms, 288 k-points, spin-polarised): from 21 s (bands at 24 k-points) to 1.8 min (bands at 320 k-points) on 16 vCPUs, summing to 5.3 min.", "BoltzTraP2, band interpolation and Boltzmann transport (20 atoms, 8 bands, 612 irreducible k-points): 12 s on 4 vCPUs (AMD EPYC).", "Together these used 86 vCPU-minutes."]}}